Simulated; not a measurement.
{"formula": "AgZn4Ga", "space_group": "C2/c", "property": "relaxed structure and formation energy", "method": {"name": "r²SCAN", "program": "dft", "known_error": "On alloys and other crystals with few anions or none in our tests, it missed measured formation enthalpies by 0.05 eV per atom and volumes by 1.5% on average. Its competing phases and elements may have used any of our builds. Put on one zero, their energies agreed within 0.13 meV per atom in nine of ten, but about one magnetic run in fifty ended in another state."}, "notes": ["A learned potential took the relaxation's first steps, and DFT finished it. No distortion of lower symmetry was looked for, except any that an order of spins or orbitals brings, so the crystal may be unstable against one.", "The hull is built from a list of measured and predicted phases of these elements, in the same method. Most of those were relaxed by a learned potential and then loosely by DFT, which in a few left the potential's cell as it was.", "In our tests the cohesive energies of 22 transition metals missed by 0.4 eV per atom on average, and a compound carries its elements' errors in proportion.", "The states at the Fermi level are averaged over about 0.1 eV.", "A label such as Zn1 counts that element's sites, in the structure's order.", "The formation energy is relative to fcc Ag, hcp Zn and α-Ga.", "Our list of phases has no other structure of this formula, so none was compared."], "structure": {"cell": {"a": 5.529, "b": 13.133, "c": 5.358, "beta": 102.25}, "sites": [["Ag", "4e", 0, 0.1503, 0.25], ["Zn", "8f", 0.2466, 0.4964, 0.9857], ["Zn", "8f", 0.2454, 0.3286, 0.2541], ["Ga", "4e", 0, 0.6592, 0.25]], "relaxed_in": "r²SCAN", "before_relaxation": {"source": "a calculated one from the Alexandria database", "space_group": "C2/c", "cell": {"a": 5.605, "b": 13.44, "c": 5.304, "beta": 96.9}, "sites": [["Ag", "4e", 0, 0.1515, 0.25], ["Zn", "8f", 0.2464, 0.4987, 0.9931], ["Zn", "8f", 0.2482, 0.328, 0.2546], ["Ga", "4e", 0, 0.6564, 0.25]]}}, "values": {"formation_energy_eV_per_atom": 0.074, "energy_above_hull_meV_per_atom": 103, "cohesive_energy_eV_per_atom": 1.86, "band_gap_eV": 0.0, "states_at_fermi_level_per_eV_per_atom": 0.25, "unenhanced_sommerfeld_coefficient_mJ_per_K2_per_mol_of_atoms": 0.59, "density_g_per_cm3": 7.67, "volume_Å3_per_atom": 15.84, "magnetic_order": "none", "dimensions_of_bonding": 3, "is_polar": false, "nearest_neighbours_Å": {"Zn–Zn": 2.61, "Zn–Ga": 2.63, "Ag–Zn": 2.69}, "neighbours": {"Ag": "10 Zn (8 at 2.69 to 2.83 and 2 at 3.31 Å) and 2 Ga at 2.77 Å", "Zn1": "6 Zn at 2.61 to 2.78 Å, 2 Ga at 2.63 and 3.04 Å and 2 Ag at 2.69 and 2.83 Å", "Zn2": "4 Zn at 2.61 to 2.83 Å, 3 Ga (1 at 2.64, 1 at 2.76 and 1 at 3.23 Å) and 3 Ag (1 at 2.70, 1 at 2.74 and 1 at 3.31 Å)", "Ga": "10 Zn at 2.63 to 3.23 Å and 2 Ag at 2.77 Å"}, "lowest_mixture_of_other_formulas": [{"formula": "AgZn5", "space_group": "P-62m", "share_of_atoms": 0.667, "formation_energy_eV_per_atom": -0.032, "structure_is_from": "OQMD"}, {"formula": "AgZn2", "space_group": "Fd-3m", "share_of_atoms": 0.167, "formation_energy_eV_per_atom": -0.048, "structure_is_by_analogy": true}, {"formula": "Ga", "share_of_atoms": 0.167}], "energy_above_that_mixture_meV_per_atom": 103}, "notes_on_the_results": {"notes": ["No lower state came from starting with parallel spins."]}, "run_times": {"relaxation_and_ground_state": ["The learned potential PET-MAD, first guess at the structure, which DFT may not use (12 atoms): 13 s on 4 vCPUs (Intel Xeon).", "r²SCAN single point, 2 runs (12 atoms): 27 s (200 k-points, light settings) and 31 s (48 k-points, spin-polarised) on 4 vCPUs (Intel Xeon).", "r²SCAN single point, 3 runs (12 atoms): from 12 s (480 k-points) to 15 s (200 k-points, spin-polarised, light settings) on 16 vCPUs (Intel Xeon), summing to 41 s.", "r²SCAN relaxation, 2 runs (12 atoms, 7 steps): 24 s (216 k-points) and 69 s (480 k-points) on 16 vCPUs (Intel Xeon).", "r²SCAN single point with band energies (12 atoms, 240 k-points, bands at 345 k-points): 34 s on 16 vCPUs (Intel Xeon).", "Together these used 50 vCPU-minutes."]}}